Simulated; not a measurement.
{"formula": "LiSrRuF6", "space_group": "P312", "property": "Mössbauer parameters", "of": {"nucleus": "99Ru"}, "method": {"name": "r²SCAN", "program": "dft", "known_error": "In our tests its isomer shifts missed 11 measured ones by 0.06 mm/s on average, of a range of 1.9."}, "notes": ["The parameters are for atoms at rest. Velocities are for the γ ray of 89.4 keV. The coupling is eQVzz, for the excited level's tabulated quadrupole moment Q of +231 mb (Stone, IAEA, INDC(NDS)-0833, 2021).", "The hyperfine field rests on the calculated magnetic order, leaves out its orbital and dipolar parts, which can be as large, and isn't given as a value. In our tests on two oxides, with parallel spins, it was 0.9 and 2.9 times the measured one.", "The isomer shift is against Ru metal, from the density at the nucleus by a straight line that is fitted to the measured shifts of 11 sites. Four of those are complex ions, which we calculated in salts of our own choice. We haven't compared this nucleus's calculated couplings with measured ones.", "The gradients are those of the magnetic state, whose order, uneven filling of the orbitals or slight distortion can give a site a gradient or an asymmetry that the structure's symmetry forbids.", "The gradient at Ru depends on how its open d shell is filled, which spin–orbit coupling, left out here, can change. In our tests on four salts of Fe with nearly degenerate d orbitals, the splittings were mostly 1.6 to 3 times too large.", "The remaining notes are on the crystal's structure and ground state.", "r²SCAN can choose the wrong magnetic order, or give one to a crystal that really has none."], "caution": "The crystal's structure or ground state is in some doubt; see the notes after the results.", "values": {"sites": {"Ru": {"isomer_shift_mm_per_s": -0.76, "quadrupole_coupling_mm_per_s": 1.55, "Vzz_1e21_V_per_m2": 20.0, "asymmetry": 0, "Vzz_axis": "along c", "contact_hyperfine_field_T": null}}}, "structure": {"cell": {"a": 5.264, "c": 5.258}, "sites": [["Li", "1a", 0, 0, 0], ["Sr", "1d", "1/3", "2/3", 0.5], ["Ru", "1e", "2/3", "1/3", 0], ["F", "6l", 0.3395, 0.0272, 0.7898]], "relaxed_in": "r²SCAN", "starting_structure": "a calculated one from the Alexandria database"}, "ground_state": {"method": "r²SCAN", "program": "dft", "energy_above_hull_meV_per_atom": 43, "magnetic_order": "ferromagnetic", "kind_of_order_is_decided_in_this_method": false}, "notes_on_the_results": {"notes": ["At Ru the calculation gives a contact hyperfine field of −23.4 T, counted as positive along the crystal's net spin moment.", "By Löwdin's projections, Ru's d orbitals hold 6.24 electrons, and dxy + dx²−y² − (dxz + dyz)/2 − dz² is +0.51, with z along the axis of Vzz. These counts move charge from anions to cations, so they compare only between sites with like neighbours, and to about 0.03 electron. A positive imbalance makes Vzz more positive, but uneven p orbitals, which aren't counted, often outweigh it.", "The remaining notes are on the crystal's structure and ground state.", "The magnetic order is undecided, since the lowest states are too close to rank with confidence.", "Without a U, the gap in r²SCAN of a compound with moments on an open d shell can be several times too narrow.", "The ground state leaves out spin–orbit coupling, which is strong on Ru, and can change or remove the moments, and with them the order and any gap."]}, "run_times": {"this_property": ["r²SCAN single point with electric field gradients (9 atoms, 384 k-points, spin-polarised): 77 s on 4 vCPUs (Intel Xeon).", "r²SCAN single point (9 atoms, 384 k-points, spin-polarised): 91 s on 4 vCPUs (Intel Xeon).", "Together these used 11 vCPU-minutes."]}}